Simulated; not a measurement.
{"formula": "EuTi(PO4)2", "space_group": "C2", "property": "band gap", "method": {"name": "HSE06, without phonons or spin–orbit coupling", "program": "our DFT code", "known_error": "In our tests on three rock-salt chalcogenides of divalent europium, HSE06's gap was 1 to 1.5 eV narrower than the measured one, and we have no test on its other compounds."}, "notes": ["The least direct gap is taken within one spin.", "With divalent europium this gap depends on the code: VASP's is usually about 0.3 eV narrower than our DFT code's.", "HSE06 with spin–orbit coupling isn't set up here for magnets.", "Coordinates of k are in the reciprocal axes of the conventional cell.", "The remaining notes are on the crystal's structure and ground state.", "r²SCAN can make the volume of a compound of divalent Eu 5% too small.", "r²SCAN can choose the wrong magnetic order in a metal."], "caution": "The crystal's structure or ground state is in some doubt; see the notes after the results.", "structure": {"cell": {"a": 8.033, "b": 5.238, "c": 7.216, "beta": 93.28}, "sites": [["Eu", "2a", 0, 0, 0], ["Ti", "2b", 0, 0.9664, 0.5], ["P", "4c", 0.1342, 0.4634, 0.277], ["O", "4c", 0.0164, 0.2325, 0.3042], ["O", "4c", 0.0347, 0.7155, 0.2913], ["O", "4c", 0.2002, 0.436, 0.0854], ["O", "4c", 0.2319, 0.9586, 0.5636]], "relaxed_in": "r²SCAN", "starting_structure": "a calculated one from the Open Quantum Materials Database"}, "values": {"band_gap_eV": 0.17, "gap_type": "indirect, but nearly direct", "valence_top_at": "Γ", "conduction_bottom_at": "zone-boundary point k = (1, 0, 0)", "least_direct_gap_eV": 0.19, "least_direct_gap_at": "zone-boundary point k = (1, 0, 0)", "band_gap_with_spin_orbit_eV": null}, "ground_state": {"method": "r²SCAN", "program": "our DFT code", "energy_above_hull_meV_per_atom": 6, "band_gap_eV": 0.0, "magnetic_order": "ferromagnetic", "kind_of_order_is_decided_in_this_method": false}, "notes_on_the_results": {"notes": ["Both edges belong to the majority spin.", "The remaining notes are on the crystal's structure and ground state.", "The crystal lies 6 meV per atom above another structure of this formula, one built by analogy with a form of SrTiP₂O₈, in space group C2/c.", "The magnetic order is undecided, since the lowest states are too close to rank with confidence.", "r²SCAN puts europium's filled 4f states too high, which often closes a gap, and then makes its magnetic order unreliable. In that functional the crystal's electrons nearly fill whole bands, so the real one may well be a semiconductor."]}, "run_times": {"this_property": ["Our DFT code, HSE06 single point with band energies, 3 runs (12 atoms, 108 k-points, bands at 5 k-points, spin-polarised): 42 s to 2.7 min each on 16 vCPUs, summing to 6.0 min.", "Our DFT code, PBEsol+U single point, 2 runs (12 atoms, 18 k-points, spin-polarised): 10 s each on 4 vCPUs (Intel Xeon).", "Our DFT code, PBEsol+U search for the lowest filling of the orbitals (12 atoms, 18 k-points, spin-polarised, light settings): 12 s on 4 vCPUs (Intel Xeon).", "Together these used 98 vCPU-minutes."]}}